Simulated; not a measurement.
{"formula": "ScRh4Sn3", "space_group": "I4/mmm", "property": "optical response and colour of a metal", "method": {"name": "r²SCAN", "program": "dft", "known_error": "In our tests on 21 metals, its reflectance near 633 nm missed the measured one by 4 percentage points in the median, but by 19 to 28 in copper, TiN and AuAl₂, and in an earlier test by 38 in VN."}, "notes": ["The spectrum is that of independent particles, without local fields or spin–orbit coupling. The free electrons' damping isn't calculated, but taken as 0.1 eV. The transitions between bands are smeared by 0.1 eV, and their lifetimes, which would smooth peaks and dips, are left out.", "A reflectance is a flat surface's at normal incidence, and the colour is that of its mirror reflection in daylight. They and ε are means over polarisations. The film is free-standing and has that mean ε, and the sunlight is AM1.5G. The sphere is far smaller than the wavelength, and a value for a range is a mean over photon energy.", "The lowest plasmon is taken as the first energy at which ε₁ rises through zero with an ε₂ under 2, or under 5 if that zero is sharp. The strongest peak of energy loss can lie far higher. Over 8 eV ε₁ often grazes zero, so the plasmon can be many eV wide, and another zero could have counted. Its energy hasn't been tested against measurement."], "values": {"unscreened_plasma_energy_of_free_electrons_eV": 3.24, "least_unscreened_plasma_energy_over_polarisations_eV": 2.94, "polarisation_of_plasmon_and_onset": "across c", "lowest_plasmon_eV": 16.86, "interband_onset_eV": null, "reflectance_percent": {"450 nm": 46, "550 nm": 46, "633 nm": 49, "650 nm": 49}, "permittivity_at_633_nm": {"ε1": 2.9, "ε2": 15}, "interband_ε2": {"0.5 eV": 73, "0.75 eV": 60, "1 eV": 28, "1.25 eV": 20, "1.5 eV": 16, "2 eV": 15, "3 eV": 14, "5 eV": 11}, "colour_CIELAB": {"L*": 74, "a*": 1, "b*": 1, "C*": 1}, "sunlight_absorbed_by_an_opaque_piece_percent": 47, "daylight_through_a_10_nm_film_percent": 29, "width_of_hyperbolic_range_eV": 0.0, "absorption_of_a_small_sphere_in_water_um2_per_um3": {"400 to 700 nm": 14, "700 to 1350 nm": 6.5}, "mean_interband_ε2_from_800_to_2500_nm": 38}, "structure": {"cell": {"a": 4.37, "c": 13.948}, "sites": [["Sc", "2a", 0, 0, 0], ["Rh", "8g", 0, 0.5, 0.1263], ["Sn", "2b", 0, 0, 0.5], ["Sn", "4e", 0, 0, 0.2484]], "relaxed_in": "r²SCAN", "starting_structure": "a calculated one from the Alexandria database"}, "ground_state": {"method": "r²SCAN", "program": "dft", "energy_above_hull_meV_per_atom": 97, "magnetic_order": "none"}, "notes_on_the_results": {"notes": ["The free electrons' plasma energy is 3.24 eV (3.4 across c and 2.9 along c). The plasmon is given for light polarised across c, where the crystal conducts best. That polarisation's ε₁ first rises through zero at 1.22 eV, but with an ε₂ of 17 that is too damped to count as a plasmon. The lowest zero that is sharp, or has little loss, is the plasmon at 16.86 eV.", "Up to 8 eV, the mean ε₂ of the transitions between bands has a local peak of 13 at 5.6 eV. For light polarised across c, the ε₂ of the transitions between bands is already over 1 at 0.3 eV, the lowest energy that is looked at, so no onset is given. A clear window, in which it stays under 1 just above the plasmon, is looked for only where the plasmon lies under 5 eV.", "At 633 nm, by axis, ε is 8.0 + 14i across c and −7.4 + 17i along c. Depending on the polarisation, it reflects 42% across c and 61% along c, a contrast of 19 points.", "The absorption of a small sphere of it in water has no strong, clear peak between 0.5 and 5 eV, but rises to 38 μm² per μm³ by 5 eV. The sphere's plasmon needs ε₁ near −3.5 and a small ε₂.", "From 1.23 eV to 2.56 eV, ε₁ is negative for one polarisation and positive for another, and that is the widest of several such stretches. But to count as hyperbolic it has to be larger in size than ε₂ in both, and no such range is 0.05 eV wide. Within that stretch it comes nearest at 1.92 eV, where ε is 7.7 + 14i across c and −8.3 + 19i along c."]}, "run_times": {"this_property": ["r²SCAN single point with independent-particle optics (8 atoms, 512 k-points, 128 bands, k·p interpolation between the k-points): 1.9 min on 4 vCPUs (Intel Xeon)."]}}